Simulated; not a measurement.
{"material": "amorphous SiO₂/largely crystalline HfO₂ with an oxide layer of 50% Sr and 50% Ta", "family": "dipole layers between amorphous silica and largely crystalline hafnia", "design": {"dopant": "Ta", "codopant": "Sr", "share": 50}, "added_cations_1e14_per_cm2": {"Sr": 3.63, "Ta": 3.63}, "method": "Learned potentials made this structure. NEP89 quenched the two films, and PET-MAD relaxed them, and then, with every mass set to 25 u, melted the middle of the stack at 5000 K, held it at 3200 K for 4.5 ps, cooled it to 1400 K in 9 ps and then to 100 K, and relaxed it. r²SCAN at 500 eV (PAW, Γ point, dipole correction) then relaxed it for up to 12 steps, towards 0.12 eV/Å. Atoms tagged 0 stayed where the potentials put them, and those tagged 2 moved as one body. The undoped stacks' and crystalline oxides' values were calculated beforehand in the DFT code, with the same PAW files. A threshold shift is the vacuum step of a blank, which is the same stack with a layer of HfO₂, less this stack's.", "check_against_measurements": "This method missed its check: for six elements, differences between mean shifts were 0.32 V off, where 0.25 was allowed and predicting no change gives 0.44. That supports a large change's direction, and not its size. The other quantities are unchecked. Measured with Sr alone, in other stacks: the most negative of five caps of unknown dose (Kirsch et al., Applied Physics Letters, 2008), whose shifts were 0.25 to 0.6 V in size (Sivasubramani et al., VLSI Symposium 2007).", "limits": "There is no silicon channel, gate metal or fixed charge, and the layer was put at the interface by hand. The potentials have no explicit long-range electrostatics. PET-MAD's energies favour large dipoles more than r²SCAN's do, so it probably exaggerates differences between layers. The slab's free faces can set its gap. The melt's height is fixed by an assumed volume for each oxide, which the added thickness mostly repeats.", "note": "This is one small glass. Its step scatters from glass to glass by 0.6 to 1.2 V, depending on the layer, so only the mean of many is a prediction. A state's shares are as the DFT code divides it among the atoms, and another division would give other shares.", "zero_of_the_shifts": "The blank only adds HfO₂ to HfO₂, which should shift nothing, yet its vacuum step lies 0.26 ± 0.05 V from that of the stack with no layer, for an unknown cause. So the zero of these shifts is unsure by about that much, and those from the blank were mostly more negative than the measured ones.", "threshold_shift_of_all_cells_V": {"mean": -0.627, "standard_error": 0.074, "cells": 128, "mean_from_the_stack_with_no_layer": -0.362}, "r2SCAN": {"vacuum_step_hafnia_less_silica_eV": 0.26, "slab_gap_eV": 3.456, "highest_filled_state_shares": {"Si": 0.0, "O": 0.94, "Hf": 0.06, "Ta": 0.0, "Sr": 0.0}, "lowest_empty_state_shares": {"Si": 0.0, "O": 0.4, "Hf": 0.6, "Ta": 0.0, "Sr": 0.0}, "threshold_shift_V": -1.421, "largest_force_left_eV_per_angstrom": 0.591, "dopants": {"Sr": {"effective_coordination_number": 4.4, "oxygen_bond_angstrom": 2.481, "share_of_its_oxygens_on_Si": 0.08, "share_of_its_oxygens_on_Hf": 0.75}, "Ta": {"effective_coordination_number": 5.49, "oxygen_bond_angstrom": 1.974, "share_of_its_oxygens_on_Si": 0.05, "share_of_its_oxygens_on_Hf": 0.85}}, "Si_O_Si_bridges": 47, "oxygens_on_one_Si": 2, "O_O_bonds": 0}, "structure_from_the_learned_potentials": {"cell_angstrom": [10.5, 10.5, 30.0], "elements": "Si Si O O Si O Si O Si Si O O O O O O Si O O Si O O Si O O O O O Si O O O O Si O O Si Si O O Si O Si Si O O Si Si O O O O O O Si O O O O O O O Si O O Si O Si Si O O Si O O O O O O Hf O Hf O O O Hf O O O O O O O Hf O O Hf O O O Hf O Hf Hf Hf Hf O Hf O Hf Hf O Hf O O O O O Hf O O Hf Hf O O Hf Hf O O O O O O O O O Hf Hf O O O Hf O Hf Hf Ta Sr O Ta Ta O O O Ta O Sr O O O O O O O O O Sr Sr", "tags": "0101000011100001110111100100111111100110000111000101011000111001111011102221111221112111112212221111212212212112212121122121211112111222112111121111111111111111111111", "positions_angstrom": [[4.026, 0.804, 6.248], [8.152, 3.709, 12.125], [7.85, 9.579, 5.402], [7.697, 6.762, 9.977], [6.425, 9.243, 6.16], [7.815, 1.216, 8.616], [9.622, 6.257, 6.077], [5.628, 2.714, 8.895], [4.828, 7.792, 10.894], [2.703, 2.615, 10.605], [1.357, 5.569, 11.692], [0.784, 2.546, 5.557], [5.471, 4.987, 5.608], [0.204, 5.222, 5.377], [9.85, 6.064, 7.696], [5.25, 7.58, 9.348], [6.853, 1.986, 9.73], [2.218, 10.007, 12.44], [6.724, 6.075, 7.669], [6.37, 6.423, 9.144], [10.329, 4.493, 9.84], [3.638, 3.917, 10.364], [0.452, 4.281, 11.332], [9.876, 7.841, 5.73], [8.093, 5.905, 5.568], [4.862, 9.343, 11.219], [2.8, 4.302, 5.496], [1.184, 4.244, 7.57], [7.49, 6.714, 11.593], [6.072, 0.995, 10.722], [1.587, 6.318, 9.201], [2.35, 2.092, 9.145], [1.988, 4.768, 14.184], [4.743, 4.032, 9.166], [5.72, 5.114, 9.826], [3.598, 0.368, 7.781], [8.024, 10.09, 8.525], [1.86, 6.762, 10.736], [5.919, 7.112, 11.904], [4.524, 2.376, 6.092], [1.084, 0.961, 5.86], [5.212, 10.276, 5.776], [9.383, 9.387, 5.972], [8.604, 9.372, 11.583], [9.74, 4.001, 12.302], [3.49, 1.569, 11.501], [1.238, 4.073, 5.958], [2.177, 0.593, 8.57], [4.113, 4.438, 7.749], [7.853, 3.1, 13.582], [6.049, 7.687, 5.761], [3.414, 7.04, 11.161], [2.629, 0.649, 5.38], [8.227, 9.495, 10.007], [5.829, 10.454, 11.92], [6.734, 9.429, 7.762], [9.28, 9.691, 7.577], [1.032, 0.646, 7.448], [7.74, 2.914, 10.755], [1.378, 2.978, 11.413], [1.014, 8.059, 11.112], [10.432, 10.447, 5.279], [4.257, 4.004, 6.191], [7.341, 10.044, 12.392], [7.53, 5.192, 12.032], [1.127, 9.65, 11.284], [1.681, 10.193, 9.835], [0.467, 5.274, 8.59], [3.242, 0.745, 12.886], [8.561, 7.818, 12.109], [2.66, 1.474, 14.135], [6.55, 6.152, 6.075], [5.414, 9.825, 23.909], [7.88, 8.406, 22.567], [2.864, 9.948, 24.023], [8.423, 9.587, 16.712], [1.161, 2.945, 20.353], [0.093, 1.135, 21.983], [7.817, 2.813, 18.424], [10.387, 9.976, 24.066], [9.716, 1.402, 23.713], [8.78, 8.096, 18.556], [0.122, 8.281, 22.015], [9.152, 2.878, 20.043], [9.483, 4.739, 23.58], [9.022, 1.207, 18.173], [0.647, 7.846, 18.036], [1.172, 6.559, 20.275], [4.083, 10.122, 19.94], [8.497, 4.819, 18.614], [2.975, 6.606, 23.95], [7.904, 4.554, 22.396], [2.647, 10.25, 18.45], [0.479, 3.065, 23.859], [8.349, 6.431, 24.04], [6.635, 10.01, 22.34], [6.383, 8.53, 18.509], [3.79, 1.52, 18.317], [5.336, 4.948, 21.958], [2.405, 3.059, 18.698], [5.444, 1.35, 22.104], [2.322, 6.448, 18.549], [4.119, 8.288, 23.461], [1.809, 3.061, 22.334], [4.88, 8.259, 19.796], [2.632, 8.315, 22.047], [1.52, 10.012, 22.416], [6.661, 10.418, 20.373], [4.171, 1.102, 23.714], [10.342, 1.186, 19.828], [3.33, 8.256, 18.293], [9.541, 8.081, 23.618], [0.289, 6.491, 23.922], [5.308, 8.401, 21.808], [2.709, 4.853, 22.106], [7.646, 3.489, 16.503], [5.696, 1.792, 24.721], [4.94, 4.814, 19.904], [9.173, 9.984, 19.915], [8.566, 3.011, 24.422], [6.845, 6.38, 22.523], [10.128, 4.702, 19.959], [7.954, 0.921, 22.992], [1.238, 9.897, 20.205], [4.238, 4.989, 23.615], [5.929, 5.766, 16.0], [5.067, 4.145, 15.33], [0.874, 4.672, 18.404], [3.484, 4.735, 18.435], [3.395, 3.066, 23.784], [9.109, 6.5, 20.308], [2.741, 10.31, 16.508], [1.179, 1.25, 18.339], [5.467, 6.818, 23.897], [2.649, 1.197, 22.192], [1.602, 6.516, 22.352], [5.187, 1.408, 19.891], [7.708, 6.782, 16.835], [5.927, 4.344, 24.401], [3.862, 3.048, 20.317], [9.652, 7.791, 16.522], [0.253, 8.782, 15.328], [10.323, 8.194, 19.885], [6.756, 2.859, 23.482], [1.232, 4.594, 15.789], [0.678, 0.891, 15.714], [0.167, 4.788, 21.974], [7.593, 6.529, 18.757], [8.596, 4.193, 15.104], [6.506, 1.063, 18.144], [4.86, 0.365, 13.18], [7.448, 5.585, 14.628], [7.786, 10.013, 18.41], [10.09, 10.054, 11.737], [2.691, 8.208, 15.435], [2.095, 6.15, 16.533], [5.914, 5.601, 18.157], [2.19, 3.13, 16.595], [4.727, 6.915, 15.028], [6.48, 6.576, 20.4], [10.282, 3.219, 15.284], [9.932, 5.683, 15.742], [3.844, 6.556, 20.08], [6.32, 3.187, 19.686], [4.31, 1.93, 15.895], [4.171, 5.175, 13.378]]}, "structure_after_r2SCAN": {"cell_angstrom": [10.5, 10.5, 30.0], "elements": "Si Si O O Si O Si O Si Si O O O O O O Si O O Si O O Si O O O O O Si O O O O Si O O Si Si O O Si O Si Si O O Si Si O O O O O O Si O O O O O O O Si O O Si O Si Si O O Si O O O O O O Hf O Hf O O O Hf O O O O O O O Hf O O Hf O O O Hf O Hf Hf Hf Hf O Hf O Hf Hf O Hf O O O O O Hf O O Hf Hf O O Hf Hf O O O O O O O O O Hf Hf O O O Hf O Hf Hf Ta Sr O Ta Ta O O O Ta O Sr O O O O O O O O O Sr Sr", "tags": "0101000011100001110111100100111111100110000111000101011000111001111011102221111221112111112212221111212212212112212121122121211112111222112111121111111111111111111111", "positions_angstrom": [[4.026, 0.804, 6.248], [8.058, 3.689, 12.132], [7.85, 9.579, 5.402], [7.726, 6.708, 9.999], [6.425, 9.243, 6.16], [7.815, 1.216, 8.616], [9.622, 6.257, 6.077], [5.628, 2.714, 8.895], [4.824, 7.738, 10.944], [2.72, 2.617, 10.59], [1.234, 5.567, 11.766], [0.784, 2.546, 5.557], [5.471, 4.987, 5.608], [0.204, 5.222, 5.377], [9.85, 6.064, 7.696], [5.257, 7.541, 9.386], [6.837, 1.984, 9.723], [2.2, 10.005, 12.418], [6.724, 6.075, 7.669], [6.391, 6.406, 9.164], [10.342, 4.451, 9.833], [3.633, 3.916, 10.33], [0.379, 4.214, 11.354], [9.876, 7.841, 5.73], [8.093, 5.905, 5.568], [4.858, 9.305, 11.221], [2.8, 4.302, 5.496], [1.184, 4.244, 7.57], [7.533, 6.732, 11.622], [6.068, 0.962, 10.698], [1.574, 6.291, 9.243], [2.295, 2.091, 9.152], [0.813, 4.448, 14.382], [4.757, 4.033, 9.166], [5.747, 5.091, 9.827], [3.598, 0.368, 7.781], [8.024, 10.09, 8.525], [1.833, 6.736, 10.788], [5.971, 7.117, 11.919], [4.524, 2.376, 6.092], [1.084, 0.961, 5.86], [5.212, 10.276, 5.776], [9.383, 9.387, 5.972], [8.596, 9.404, 11.577], [9.676, 3.651, 12.234], [3.505, 1.551, 11.465], [1.238, 4.073, 5.958], [2.177, 0.593, 8.57], [4.113, 4.438, 7.749], [7.488, 3.045, 13.482], [6.049, 7.687, 5.761], [3.39, 7.007, 11.175], [2.629, 0.649, 5.38], [8.213, 9.49, 10.001], [5.809, 10.434, 11.919], [6.734, 9.429, 7.762], [9.28, 9.691, 7.577], [1.032, 0.646, 7.448], [7.644, 3.007, 10.702], [1.478, 3.034, 11.506], [0.989, 8.058, 11.119], [10.432, 10.447, 5.279], [4.257, 4.004, 6.191], [7.337, 10.064, 12.396], [7.754, 5.284, 12.214], [1.121, 9.653, 11.26], [1.678, 10.17, 9.806], [0.467, 5.274, 8.59], [3.228, 0.739, 12.869], [8.592, 7.863, 12.101], [2.591, 1.548, 14.055], [6.55, 6.152, 6.075], [4.275, 9.478, 24.021], [6.741, 8.058, 22.678], [1.726, 9.601, 24.134], [7.234, 9.247, 16.829], [0.024, 2.621, 20.443], [-1.045, 0.811, 22.088], [6.699, 2.489, 18.501], [9.249, 9.629, 24.177], [8.577, 1.055, 23.824], [7.664, 7.78, 18.673], [-1.014, 7.92, 22.125], [8.017, 2.546, 20.129], [8.344, 4.392, 23.691], [7.88, 0.853, 18.31], [-0.461, 7.574, 18.166], [0.015, 6.184, 20.372], [2.965, 9.77, 20.037], [7.36, 4.488, 18.703], [1.837, 6.259, 24.062], [6.765, 4.207, 22.507], [1.53, 9.89, 18.55], [-0.659, 2.718, 23.971], [7.21, 6.084, 24.152], [5.497, 9.663, 22.451], [5.279, 8.17, 18.64], [2.646, 1.167, 18.482], [4.206, 4.587, 22.074], [1.288, 2.712, 18.812], [4.305, 1.002, 22.215], [1.203, 6.137, 18.684], [2.98, 7.941, 23.572], [0.67, 2.714, 22.445], [3.759, 7.9, 19.906], [1.493, 7.968, 22.158], [0.382, 9.664, 22.528], [5.548, 10.098, 20.464], [3.032, 0.755, 23.825], [9.219, 0.854, 19.935], [2.236, 7.908, 18.386], [8.402, 7.734, 23.729], [-0.85, 6.144, 24.033], [4.169, 8.074, 21.914], [1.571, 4.506, 22.217], [6.624, 3.05, 16.546], [4.558, 1.445, 24.833], [3.802, 4.478, 20.033], [8.042, 9.645, 20.056], [7.428, 2.664, 24.533], [5.706, 6.033, 22.634], [9.001, 4.367, 20.041], [6.816, 0.574, 23.103], [0.113, 9.565, 20.316], [3.1, 4.642, 23.726], [4.788, 5.487, 16.156], [3.966, 3.77, 15.807], [-0.283, 4.306, 18.429], [2.329, 4.406, 18.598], [2.256, 2.719, 23.896], [7.963, 6.164, 20.403], [1.706, 10.0, 16.585], [0.048, 0.888, 18.417], [4.329, 6.471, 24.009], [1.51, 0.85, 22.304], [0.464, 6.168, 22.464], [4.053, 1.077, 20.025], [6.611, 6.424, 16.93], [4.788, 3.997, 24.513], [2.733, 2.698, 20.458], [8.526, 7.556, 16.655], [-0.842, 8.551, 15.498], [9.19, 7.863, 20.012], [5.618, 2.512, 23.593], [0.142, 4.248, 16.023], [-0.295, 0.676, 15.863], [-0.987, 4.445, 22.076], [6.469, 6.216, 18.876], [7.568, 3.998, 15.254], [5.351, 0.722, 18.218], [4.83, 0.345, 13.167], [6.143, 5.07, 14.662], [6.66, 9.687, 18.559], [10.087, 10.089, 11.706], [1.598, 7.838, 15.512], [0.983, 5.862, 16.69], [4.751, 5.352, 18.298], [1.16, 2.77, 16.717], [3.535, 6.462, 15.086], [5.354, 6.237, 20.529], [9.216, 2.914, 15.571], [8.807, 5.426, 15.832], [2.702, 6.226, 20.226], [5.158, 2.857, 19.709], [3.583, 1.492, 16.26], [3.051, 4.347, 13.743]]}, "run_times": ["melt and quench of 2 cells with the learned potential PET-MAD, 64 runs (166 atoms): 3,141 to 6,192 s each on 4 vCPUs (AMD EPYC).", "r²SCAN relaxation, 128 runs (166 atoms): 117 to 1,399 s each on 16 vCPUs (AMD EPYC, Intel Xeon).", "HSE06 single point, 4 runs (166 atoms): 472 to 750 s each on 16 vCPUs (AMD EPYC, Intel Xeon)."]}